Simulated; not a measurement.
{"material": "amorphous Ti₀.₇Al₀.₃O₁.₈₅ on SiGe₃", "family": "amorphous insulators on silicon, germanium and other cubic channels", "design": {"channel": "SiGe3", "host": "Ti", "guest": "Al", "share": 0.3, "nitrogen": 0}, "what": "one cell of amorphous Ti₀.₇Al₀.₃O₁.₈₅", "formula": "Al12Ti28O74", "method": "Quenched from the melt with the learned potential PET-MAD, which also gave the vibrations, and relaxed with its cell in r²SCAN (our DFT code). The gap with vibrations is from one snapshot, so its difference from the gap at rest is noisy. A gap is at Γ. It passes over one filled level for every 20 anions, and up to as many empty ones that are spread over fewer than ten atoms. The number of empty levels that are passed over is 1 in r²SCAN, 1 in HSE06, and in dielectric-dependent PBE0 1 at rest and 3 in the snapshot. So those four gaps may not all end on the same level. With 1 empty level passed over in each, and the same filled ones, the gaps would be 3.57, 4.79, 5.79 and 5.24 eV. Our DFT code is version 0.2.0, and VASP is version 6.6.1, in our patched build r10. PET-MAD gives forces in two ways, as the gradient of its energy and by a quicker direct prediction, which needn't agree with it. This cell was quenched with the gradient, and the glasses in the method's own check against measurements with the direct forces. The optical permittivity is from r²SCAN in VASP.", "check_against_measurements": {"summary": "This method failed its check, against internal photoemission from one group on 12 channels and photoemission from seven groups on silicon. Between channels, a change in the insulator's conduction edge over the channel's valence edge was 0.68 eV off (root mean square), where 0.5 was allowed and predicting no change gives 0.70. A change of insulator was 0.69 eV off for electrons, against 0.64, and 0.87 for holes, against 0.92. Without silica, both were about twice as far off as predicting no change. Against internal photoemission, the conduction edges of insulators other than silica lay 0.5 eV too low on silicon, on average, and 0.5 eV too high on germanium. Barriers for holes were 0.7 eV too high on average, and Al₂O₃'s and HfO₂'s on silicon 0.9 to 2.3 eV too high. Nine of the alloy channels weren't compared, SiGe among them. The channel's gap, which the barrier for electrons subtracts, is unchecked, as are the density, the permittivity and the bonds.", "properties": {}}, "caveats": ["By our own rule, a cell is partly crystallised if its cations' strongest Bragg peak is over half a perfect crystal's. Glassy ones have 0.15 to 0.4 of it, and some lie between.", "The hybrid's gaps of these glasses can miss those of real films by about 2 eV either way. Silica's is 9.9 eV against a measured 8.9 (Afanas'ev and Stesmans, 2000)."], "quench_ps": 15.0, "partly_crystallised": false, "density_g_cm3": 2.941, "optical_permittivity_zz": 3.668, "gap_ev": {"r2scan": 3.573, "hse06": 4.793, "dielectric_dependent_pbe0": 5.787, "dielectric_dependent_pbe0_with_vibrations": 5.49}, "cations": {"Al": {"anions_around": 4.333, "median_bond_angstrom": 1.791}, "Ti": {"anions_around": 4.893, "median_bond_angstrom": 1.87}}, "largest_force_left_ev_angstrom": 0.051, "structure_from_learned_potential": {"lattice_angstrom": [[11.732, 0.0, 0.0], [0.0, 11.732, 0.0], [0.0, 0.0, 11.732]], "sites_fractional": [["O", 0.0483, 0.7075, 0.7781], ["O", 0.6228, 0.6426, 0.6837], ["O", 0.9946, 0.8919, 0.6647], ["Ti", 0.8928, 0.7681, 0.1964], ["Al", 0.1402, 0.2164, 0.6573], ["O", 0.1839, 0.882, 0.5163], ["O", 0.7588, 0.3947, 0.0422], ["Ti", 0.371, 0.4523, 0.2734], ["Ti", 0.607, 0.8157, 0.3349], ["O", 0.9917, 0.2333, 0.6168], ["Al", 0.1169, 0.0118, 0.4775], ["O", 0.3217, 0.7518, 0.0848], ["O", 0.748, 0.8357, 0.7545], ["Al", 0.7062, 0.6262, 0.8101], ["Ti", 0.3595, 0.0895, 0.5491], ["Al", 0.3606, 0.3583, 0.5565], ["Ti", 0.8863, 0.1271, 0.5692], ["O", 0.4566, 0.7777, 0.362], ["Ti", 0.1748, 0.6283, 0.0577], ["O", 0.9109, 0.388, 0.8815], ["O", 0.6606, 0.2358, 0.897], ["O", 0.4311, 0.4139, 0.9064], ["Ti", 0.7444, 0.3631, 0.8927], ["Ti", 0.5293, 0.0947, 0.2467], ["O", 0.0307, 0.5785, 0.985], ["O", 0.624, 0.3803, 0.5007], ["O", 0.8572, 0.6341, 0.8196], ["Al", 0.8752, 0.9167, 0.751], ["O", 0.6645, 0.8276, 0.4792], ["Ti", 0.1165, 0.805, 0.6465], ["O", 0.5801, 0.1873, 0.3579], ["O", 0.7644, 0.4167, 0.2947], ["O", 0.6451, 0.7063, 0.9226], ["O", 0.4294, 0.2293, 0.5242], ["O", 0.3862, 0.0356, 0.6856], ["Ti", 0.6414, 0.4652, 0.3739], ["Ti", 0.6334, 0.8623, 0.8558], ["O", 0.052, 0.0891, 0.9674], ["O", 0.1326, 0.3534, 0.9944], ["O", 0.658, 0.0253, 0.862], ["O", 0.3514, 0.5942, 0.2441], ["O", 0.3731, 0.7567, 0.5699], ["O", 0.6059, 0.1613, 0.651], ["Ti", 0.3878, 0.7629, 0.7183], ["O", 0.5918, 0.1151, 0.1115], ["O", 0.7462, 0.7942, 0.234], ["O", 0.2085, 0.3373, 0.5818], ["O", 0.649, 0.613, 0.4199], ["O", 0.0065, 0.7749, 0.3406], ["O", 0.4995, 0.8484, 0.7831], ["Ti", 0.1135, 0.3494, 0.1842], ["Ti", 0.9689, 0.7125, 0.9103], ["O", 0.2482, 0.8469, 0.7454], ["O", 0.9647, 0.3922, 0.1307], ["Ti", 0.246, 0.8629, 0.0109], ["O", 0.8373, 0.662, 0.5785], ["O", 0.1824, 0.1087, 0.7685], ["O", 0.3071, 0.3663, 0.1534], ["O", 0.0909, 0.5292, 0.4166], ["Al", 0.2833, 0.996, 0.7834], ["Ti", 0.2237, 0.0833, 0.2113], ["O", 0.9319, 0.8876, 0.8915], ["Al", 0.0036, 0.4301, 0.987], ["O", 0.9148, 0.6017, 0.2344], ["O", 0.8307, 0.0546, 0.7049], ["O", 0.1443, 0.1952, 0.1501], ["O", 0.1381, 0.5177, 0.1864], ["O", 0.2639, 0.5324, 0.9867], ["O", 0.976, 0.908, 0.1623], ["O", 0.972, 0.0388, 0.485], ["O", 0.076, 0.6753, 0.579], ["O", 0.3182, 0.4268, 0.4246], ["Ti", 0.4847, 0.4949, 0.787], ["Ti", 0.3066, 0.377, 0.9941], ["Ti", 0.9582, 0.6152, 0.667], ["Ti", 0.7013, 0.1522, 0.766], ["O", 0.1286, 0.7688, 0.9689], ["O", 0.8235, 0.0609, 0.0332], ["Al", 0.3878, 0.7379, 0.2272], ["Ti", 0.8121, 0.4767, 0.1636], ["O", 0.3143, 0.9666, 0.9251], ["Al", 0.3354, 0.8387, 0.447], ["O", 0.8033, 0.2783, 0.7445], ["Al", 0.1653, 0.4053, 0.45], ["O", 0.2623, 0.8093, 0.3109], ["O", 0.2925, 0.2276, 0.939], ["O", 0.6536, 0.4824, 0.8315], ["Al", 0.6757, 0.0426, 0.0144], ["Ti", 0.9501, 0.9857, 0.0192], ["O", 0.1423, 0.0146, 0.3294], ["Ti", 0.1459, 0.2007, 0.906], ["O", 0.196, 0.9498, 0.1312], ["O", 0.7115, 0.5907, 0.1299], ["O", 0.4346, 0.4258, 0.6635], ["O", 0.0902, 0.2922, 0.787], ["O", 0.1206, 0.3233, 0.3328], ["O", 0.4, 0.6248, 0.7873], ["O", 0.5371, 0.7434, 0.1718], ["Ti", 0.6911, 0.6915, 0.5517], ["O", 0.1134, 0.7223, 0.1788], ["O", 0.1984, 0.1185, 0.5464], ["O", 0.5209, 0.4347, 0.2827], ["Ti", 0.0572, 0.6136, 0.2961], ["Ti", 0.6641, 0.7345, 0.0872], ["Al", 0.9481, 0.3356, 0.7377], ["O", 0.6542, 0.8906, 0.0218], ["O", 0.868, 0.7413, 0.0488], ["O", 0.371, 0.1092, 0.2316], ["Ti", 0.1158, 0.8581, 0.2651], ["O", 0.9663, 0.4665, 0.6663], ["O", 0.3848, 0.9826, 0.4487], ["O", 0.7683, 0.185, 0.4934], ["O", 0.5849, 0.9575, 0.2901], ["Ti", 0.6168, 0.2263, 0.503]]}, "structure_after_r2scan": {"lattice_angstrom": [[11.572, 0.073, -0.095], [0.073, 11.901, 0.202], [-0.095, 0.202, 11.68]], "sites_fractional": [["O", 0.051, 0.7092, 0.7778], ["O", 0.6254, 0.6516, 0.681], ["O", 0.9933, 0.8924, 0.6585], ["Ti", 0.8925, 0.7623, 0.1946], ["Al", 0.1429, 0.214, 0.6597], ["O", 0.1806, 0.8836, 0.511], ["O", 0.7551, 0.3922, 0.0433], ["Ti", 0.3644, 0.457, 0.2756], ["Ti", 0.6071, 0.8139, 0.3307], ["O", 0.9939, 0.2404, 0.6145], ["Al", 0.1143, 0.0153, 0.4747], ["O", 0.3215, 0.7502, 0.0862], ["O", 0.7487, 0.8452, 0.7529], ["Al", 0.7051, 0.6282, 0.8105], ["Ti", 0.3607, 0.0906, 0.5458], ["Al", 0.367, 0.3568, 0.56], ["Ti", 0.887, 0.1378, 0.5682], ["O", 0.4575, 0.7763, 0.3659], ["Ti", 0.1791, 0.6275, 0.0666], ["O", 0.9114, 0.3906, 0.8815], ["O", 0.6589, 0.2393, 0.8922], ["O", 0.4308, 0.4084, 0.9135], ["Ti", 0.7447, 0.3631, 0.8936], ["Ti", 0.5278, 0.0933, 0.2409], ["O", 0.0331, 0.5794, 0.9881], ["O", 0.6135, 0.3828, 0.4929], ["O", 0.8578, 0.6361, 0.8189], ["Al", 0.8779, 0.9218, 0.7477], ["O", 0.6692, 0.8266, 0.4742], ["Ti", 0.1175, 0.806, 0.6443], ["O", 0.5766, 0.1846, 0.3522], ["O", 0.7643, 0.416, 0.2974], ["O", 0.6452, 0.7091, 0.9201], ["O", 0.4304, 0.2297, 0.5213], ["O", 0.3886, 0.039, 0.6853], ["Ti", 0.639, 0.4708, 0.3683], ["Ti", 0.6341, 0.8663, 0.8523], ["O", 0.0557, 0.0848, 0.9697], ["O", 0.134, 0.3545, 0.9942], ["O", 0.6542, 0.0279, 0.8592], ["O", 0.3405, 0.599, 0.2487], ["O", 0.3686, 0.7557, 0.5717], ["O", 0.6102, 0.1657, 0.6461], ["Ti", 0.3885, 0.7595, 0.7203], ["O", 0.5907, 0.1132, 0.1051], ["O", 0.7447, 0.7896, 0.2297], ["O", 0.215, 0.3321, 0.5871], ["O", 0.6492, 0.615, 0.415], ["O", 0.0028, 0.7674, 0.3417], ["O", 0.4971, 0.8494, 0.7796], ["Ti", 0.1157, 0.347, 0.1895], ["Ti", 0.9705, 0.7127, 0.9104], ["O", 0.2499, 0.8493, 0.7454], ["O", 0.9647, 0.3947, 0.1309], ["Ti", 0.2439, 0.8617, 0.0113], ["O", 0.842, 0.6626, 0.574], ["O", 0.1867, 0.1087, 0.7728], ["O", 0.3022, 0.3624, 0.1627], ["O", 0.0868, 0.5226, 0.4245], ["Al", 0.2877, 0.994, 0.7833], ["Ti", 0.2179, 0.0776, 0.205], ["O", 0.9364, 0.8893, 0.8886], ["Al", 0.0048, 0.4337, 0.9871], ["O", 0.9131, 0.5979, 0.2346], ["O", 0.8356, 0.0614, 0.7054], ["O", 0.1375, 0.1958, 0.152], ["O", 0.1381, 0.5139, 0.1936], ["O", 0.2674, 0.5309, 0.998], ["O", 0.9735, 0.9019, 0.1629], ["O", 0.9689, 0.0485, 0.4847], ["O", 0.082, 0.6771, 0.5794], ["O", 0.3192, 0.4284, 0.4285], ["Ti", 0.4833, 0.4896, 0.7938], ["Ti", 0.3048, 0.3741, 0.0016], ["Ti", 0.9633, 0.6172, 0.6682], ["Ti", 0.7039, 0.1564, 0.7656], ["O", 0.126, 0.7673, 0.9723], ["O", 0.8236, 0.0565, 0.027], ["Al", 0.3871, 0.7379, 0.2316], ["Ti", 0.8121, 0.4733, 0.1633], ["O", 0.3182, 0.9631, 0.9269], ["Al", 0.3355, 0.8417, 0.4472], ["O", 0.8063, 0.2805, 0.7434], ["Al", 0.1658, 0.4008, 0.455], ["O", 0.2639, 0.8133, 0.3102], ["O", 0.2944, 0.2249, 0.9518], ["O", 0.6526, 0.4863, 0.8327], ["Al", 0.6735, 0.0377, 0.0121], ["Ti", 0.952, 0.981, 0.0168], ["O", 0.1361, 0.0121, 0.3253], ["Ti", 0.1486, 0.1982, 0.9099], ["O", 0.1897, 0.9455, 0.1287], ["O", 0.7115, 0.5889, 0.127], ["O", 0.439, 0.4224, 0.6683], ["O", 0.0918, 0.2895, 0.7886], ["O", 0.1235, 0.3197, 0.339], ["O", 0.4021, 0.6212, 0.7918], ["O", 0.5355, 0.7407, 0.174], ["Ti", 0.6931, 0.6903, 0.5464], ["O", 0.1151, 0.7181, 0.1863], ["O", 0.1967, 0.1166, 0.5466], ["O", 0.5168, 0.4443, 0.274], ["Ti", 0.0563, 0.6082, 0.3005], ["Ti", 0.6619, 0.7328, 0.0848], ["Al", 0.9502, 0.3389, 0.7378], ["O", 0.6523, 0.8885, 0.0195], ["O", 0.867, 0.7411, 0.0452], ["O", 0.3669, 0.1032, 0.2255], ["Ti", 0.1115, 0.8547, 0.2693], ["O", 0.9726, 0.4704, 0.669], ["O", 0.3844, 0.9828, 0.4495], ["O", 0.7711, 0.2002, 0.4852], ["O", 0.5817, 0.9555, 0.2842], ["Ti", 0.6157, 0.2296, 0.4951]]}, "run_times": ["r²SCAN and HSE06 on the channel's crystal in our DFT code (8 atoms): 227 s on 16 vCPUs (AMD EPYC).", "melt and quench of the insulator on the channel with PET-MAD, 10 runs (235 atoms): 754 to 1,261 s each on 16 vCPUs (Intel Xeon).", "r²SCAN relaxation of the stack in our DFT code, 10 runs (235 atoms): 223 to 607 s each on 16 vCPUs (Intel Xeon).", "melt, quench and vibrations of the glass with PET-MAD, on its energy's gradient, 6 runs (114 atoms): 4,438 to 4,756 s each on 4 vCPUs (AMD EPYC).", "r²SCAN relaxation of the glass in our DFT code, 6 runs (114 atoms): 216 to 550 s each on 16 vCPUs (AMD EPYC, Intel Xeon).", "levels of the glass in our DFT code, once with HSE06 and twice with dielectric-dependent PBE0, 6 runs (114 atoms): 362 to 529 s each on 16 vCPUs (AMD EPYC, Intel Xeon)."]}